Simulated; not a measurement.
{"formula": "CaGa2As2", "space_group": "R-3m", "property": "vacancy", "of": {"defect": "As vacancy", "charge": 0}, "method": {"name": "r²SCAN supercell, relaxed in a fixed cell", "program": "dft", "known_error": "In 25 pure metals the vacancy's energy was 0.3 eV from the measured one on average and up to 1.1 eV off, and five vacancies other than O's in compounds with a gap were 0.2 to 1.1 eV too low; no alloy or metallic compound was checked, and of magnetic compounds only two oxides, whose O vacancies were 0.3 and 0.9 eV too high."}, "notes": ["It is in a supercell of 60 atoms that repeats every 11.8 Å.", "In the compound the chemical potential of As is at most its element's, and wherever it is lower, the vacancy costs less by as much.", "This functional tends to spread holes that may really be localised, with a distortion and a deep level, and no starting structure was made to localise a single one.", "Only the neutral defect was calculated, though in a crystal with a gap a charged one may cost less."], "caution": "The crystal's structure or ground state is in some doubt; see the notes after the results.", "structure": {"cell": {"a": 3.987, "c": 24.966}, "sites": [["Ca", "3a", 0, 0, 0], ["Ga", "6c", 0, 0, 0.4513], ["As", "6c", 0, 0, 0.2564]], "relaxed_in": "r²SCAN", "starting_structure": "a calculated one from the Materials Project"}, "values": {"formation_energy_with_its_atom_put_in_its_element_eV": 3.18, "the_same_with_no_atom_moved_eV": 3.58, "element_as": "black As (space group Cmce, not its usual form)", "change_of_net_moment_muB": null}, "ground_state": {"method": "r²SCAN", "program": "dft", "energy_above_hull_meV_per_atom": 0, "magnetic_order": "none"}, "notes_on_the_results": {"notes": ["Relaxing moves the nearest atoms: 3 Ga by between 0.43 Å inwards and 0.24 Å outwards; 3 Ca by 0.02 Å outwards on average. The only distance that shortens by 0.4 Å or more, to under 3.6 Å, is Ga–Ga, from 3.99 to 3.38 Å.", "It has no moment in this cell, where both spins share an odd number of electrons equally, though a lone vacancy would have at least one unpaired. The crystal's gap in r²SCAN is 0.18 eV, and the vacancy leaves 3.0 holes in the valence band or near it. Its filled levels lie in the valence band or near it, so any electrons that it frees lie that low, which doesn't rule out a deep donor. Electrons or holes crowd the band of so small a cell, and an estimate of that, 0.17 eV, has been taken off the energy. Even so, the vacancy's energy can lie 0.5 eV from a lone one's.", "A learned potential (PET-OMat) gave DFT its first guess, and found no other low minimum by pushing the atoms around this vacancy. From the undistorted crystal, DFT reached the same energy.", "The remaining notes are on the crystal's structure and ground state.", "In r²SCAN, a gap as narrow as this crystal's is often half the real one, or less."]}, "run_times": {"this_property": ["The learned potential PET-OMat, relaxations of a supercell with a vacancy (59 atoms, 1 defect position): 35 s on 16 vCPUs (Intel Xeon).", "r²SCAN relaxation in a fixed cell, 3 runs (8 k-points): from 38 s (60 atoms, 4 steps) to 66 s (59 atoms, 10 steps) on 16 vCPUs, summing to 2.7 min.", "r²SCAN single point, 6 runs (59 atoms): from 22 s (8 k-points) to 80 s (36 k-points) on 16 vCPUs (AMD EPYC), summing to 4.7 min.", "r²SCAN single point, 2 runs (5 atoms): 5 s (96 k-points) and 11 s (432 k-points) on 4 vCPUs (Intel Xeon).", "Together these used 2.1 vCPU-hours.", "Its runs, timed or not, include those on the perfect crystal, but not any shared ones behind its element's energy."]}}